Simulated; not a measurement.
{"formula": "Sr2Mg2Ga", "space_group": "C2/c", "property": "plasma frequency and Fermi velocity", "method": {"name": "r²SCAN", "program": "The DFT code and BoltzTraP2 26.3.1", "known_error": "In our tests on 28 metals, its plasma frequencies missed the measured ones by 13% in the median and were mostly too high, most of all in the magnets Fe and FeSn, at 1.7 and 2.6 times the measured."}, "notes": ["BoltzTraP2 interpolated the bands from 1357 irreducible k-points. The sums over the Fermi surface are at 300 K, without spin–orbit coupling. The plasma frequency is Drude's, unscreened. All electrons are taken to have one mean free path λ, which isn't calculated. Correlations that make electrons heavier are left out."], "values": {"plasma_frequency_eV": 2.53, "rms_fermi_velocity_1e5_m_per_s": 3.6, "resistivity_times_mean_free_path_1e-16_ohm_m2": 30.0, "lowest_plasma_frequency_eV": 1.92, "highest_plasma_frequency_eV": 2.83, "resistivity_times_mean_free_path_along_best_axis_1e-16_ohm_m2": 23.8, "resistivity_times_mean_free_path_along_worst_axis_1e-16_ohm_m2": 50.9}, "structure": {"cell": {"a": 11.448, "b": 7.233, "c": 7.972, "beta": 110.19}, "sites": [["Sr", "8f", 0.1678, 0.0795, 0.141], ["Mg", "8f", 0.085, 0.3761, 0.4508], ["Ga", "4e", 0, 0.7113, 0.25]], "relaxed_in": "r²SCAN", "starting_structure": "a calculated one from the Alexandria database"}, "ground_state": {"method": "r²SCAN", "program": "dft", "energy_above_hull_meV_per_atom": 64, "magnetic_order": "none"}, "notes_on_the_results": {"notes": ["The plasma frequency is 2.83 eV along b, 2.74 at 17° from c and 1.92 at 17° from the normal to the bc plane, with a root mean square of 2.53. On their own k-mesh, these sums have 0.59 states per eV and atom at the Fermi level.", "The resistivity times λ is 23.8 × 10⁻¹⁶ Ω m² along b, 26.2 at 14° from c and 50.9 at 14° from the normal to the bc plane, with a harmonic mean of 30.0."]}, "run_times": {"this_property": ["r²SCAN single point with band energies, 7 runs (10 atoms, 144 k-points): from 10 s (bands at 72 k-points) to 36 s (bands at 1,357 k-points) on 16 vCPUs (AMD EPYC), summing to 2.3 min.", "BoltzTraP2, band interpolation and Boltzmann transport, 4 runs (10 atoms, 5 bands): from 3 s (72 irreducible k-points) to 13 s (1,357 irreducible k-points) on 4 vCPUs (AMD EPYC), summing to 25 s.", "Together these used 38 vCPU-minutes."]}}